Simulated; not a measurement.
{"formula": "Cs3La2NpSe6", "space_group": "C2/m", "property": "relaxed structure and formation energy", "method": {"name": "r²SCAN+rVV10", "program": "dft", "known_error": "On compounds of Pa to Cm in our tests, with or without rVV10, it missed over 50 measured formation enthalpies by 0.07 to 0.08 eV per atom and 147 volumes by 2.2% on average."}, "notes": ["A learned potential took the relaxation's first steps, and DFT finished it. No distortion of lower symmetry was looked for, except any that an order of spins or orbitals brings, so the crystal may be unstable against one.", "The values with spin–orbit coupling rest on a further run, with no atom moved and the spins started along c. All the others leave it out. With Pa to Cm we haven't tested the coupling's effect on the formation energy against measurement, and it can differ much between functionals and between programs.", "The hull is built from a list of measured and predicted phases of these elements, in the same method. Most of those were relaxed by a learned potential and then loosely by DFT, which in a few left the potential's cell as it was.", "In our tests the cohesive energies of Th to Cm missed by up to 1 eV per atom.", "A label such as Cs1 counts that element's sites, in the structure's order.", "The formation energy is relative to bcc Cs, double hcp La, α-Np and trigonal Se.", "Our list of phases has no other structure of this formula, so none was compared.", "A partly filled 5f shell has several states in r²SCAN, and a calculation can end in one that is up to 0.1 eV per atom above the lowest, with another gap and another ranking of the magnetic orders.", "The moments on neptunium are the spins alone, without the orbital moment, which opposes the spin and is usually as large or larger. The real moments on neptunium, and their order, may be quite different, or they may vanish.", "Neptunium has no stable isotope, so this crystal is radioactive.", "With spin–orbit coupling a gap in r²SCAN+rVV10 is usually too narrow, so it needn't be nearer the real one than the gap without.", "r²SCAN+rVV10 can choose the wrong magnetic order, or give one to a crystal that really has none."], "caution": "Some of these results are doubtful; see the notes after them.", "values": {"formation_energy_eV_per_atom": -1.997, "energy_above_hull_meV_per_atom": 1, "cohesive_energy_eV_per_atom": 4.66, "band_gap_eV": 1.18, "gap_is_direct": true, "least_direct_gap_eV": 1.18, "density_g_per_cm3": 5.46, "volume_Å3_per_atom": 35.17, "magnetic_order": "antiferromagnetic", "kind_of_order_is_decided_in_this_method": true, "net_moment_μB_per_formula_unit": 0.0, "formation_energy_with_spin_orbit_eV_per_atom": -1.98, "band_gap_with_spin_orbit_eV": 0.97, "dimensions_of_bonding": 3, "is_polar": false, "nearest_neighbours_Å": {"Np–Se": 2.97, "La–Se": 3.03, "Cs–Se": 3.6}, "neighbours": {"Cs1": "6 Se (4 at 3.60 and 2 at 3.64 Å) [CsSe₆ octahedron, angles 74 to 106°]", "Cs2": "6 Se (2 at 3.60, 2 at 3.61 and 2 at 3.63 Å) [CsSe₆ octahedron, angles 74 to 105°]", "La": "6 Se at 3.03 Å [LaSe₆ octahedron, angles 84 to 95°]", "Np": "6 Se (4 at 2.97 and 2 at 2.98 Å) [NpSe₆ octahedron, angles 86 to 94°]", "Se1": "1 Np at 2.98 Å, 2 La at 3.03 Å and 3 Cs (2 at 3.61 and 1 at 3.64 Å)", "Se2": "1 Np at 2.97 Å, 2 La at 3.03 Å and 3 Cs (2 at 3.60 and 1 at 3.63 Å)"}, "lowest_mixture_of_other_formulas": [{"formula": "CsLaSe2", "space_group": "R-3m", "share_of_atoms": 0.667, "formation_energy_eV_per_atom": -2.095, "structure_is_by_analogy": true}, {"formula": "CsNpSe2", "space_group": "P6_3/mmc", "share_of_atoms": 0.333, "formation_energy_eV_per_atom": -1.803, "structure_is_from": "Alexandria"}], "energy_above_that_mixture_meV_per_atom": 1}, "structure": {"cell": {"a": 7.653, "b": 13.255, "c": 8.703, "beta": 107.02}, "sites": [["Cs", "2a", 0, 0, 0], ["Cs", "4g", 0, 0.3319, 0], ["La", "4h", 0, 0.1664, 0.5], ["Np", "2d", 0, 0.5, 0.5], ["Se", "4i", 0.2362, 0, 0.6928], ["Se", "8j", 0.2281, 0.3361, 0.692]], "relaxed_in": "r²SCAN+rVV10", "before_relaxation": {"source": "a calculated one from the Alexandria database", "space_group": "C2/m", "cell": {"a": 7.724, "b": 13.375, "c": 8.761, "beta": 107.06}, "sites": [["Cs", "2a", 0, 0, 0], ["Cs", "4g", 0, 0.3316, 0], ["La", "4h", 0, 0.1659, 0.5], ["Np", "2d", 0, 0.5, 0.5], ["Se", "4i", 0.2373, 0, 0.6901], ["Se", "8j", 0.2261, 0.3372, 0.6887]]}}, "notes_on_the_results": {"notes": ["Through its 6 Se, La shares edges with 3 La and 3 Np. Through its 6 Se, Np shares edges with 6 La. That count leaves out Cs.", "Its gap is called direct or indirect in the zone of the magnetic cell, which is twice as large as the crystal's primitive cell and folds its bands. r²SCAN puts the filled 5f levels of neptunium too high and the empty ones too low, so the real gap may be much wider than r²SCAN's.", "Its band edges weren't searched for again with spin–orbit coupling, so its gap with that may be too wide."]}, "run_times": {"relaxation_and_ground_state": ["The learned potential PET-OMat, first guess at the structure, which DFT may not use (12 atoms): 10 s on 4 vCPUs (Intel Xeon).", "r²SCAN+rVV10 single point, 4 runs (12 atoms, spin-polarised): from 84 s (24 k-points, light settings) to 2.5 min (3×3×3 k-mesh) on 4 vCPUs (Intel Xeon), summing to 7.2 min.", "r²SCAN+rVV10 single point, 7 runs (spin-polarised, light settings): from 15 s (12 atoms, 36 k-points) to 66 s (24 atoms, 12 k-points) on 16 vCPUs, summing to 4.5 min.", "r²SCAN+rVV10 single point (24 atoms, 60 k-points, spin-polarised): 9.8 min on 32 vCPUs (Intel Xeon).", "r²SCAN+rVV10 relaxation, 5 runs (spin-polarised): from 86 s (12 atoms, 128 k-points, 2 steps) to 20 min (24 atoms, 64 k-points, 2 steps) on 16 vCPUs, summing to 39 min.", "r²SCAN+rVV10 relaxation, 2 runs (24 atoms, spin-polarised): 11 min (12 k-points, 4 steps) and 17 min (60 k-points, 2 steps) on 32 vCPUs (Intel Xeon).", "r²SCAN+rVV10 single point with band energies, 3 runs (24 atoms, spin-polarised): from 9.3 min (8 k-points, bands at 10 k-points) to 38 min (64 k-points, bands at 14 k-points) on 16 vCPUs (Intel Xeon), summing to 78 min.", "r²SCAN+rVV10+SOC single point with band energies (24 atoms, 8 k-points, bands at 10 k-points): 34 min on 16 vCPUs (AMD EPYC).", "Together these used 62 vCPU-hours."]}}